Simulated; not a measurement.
{"formula": "FeF2", "space_group": "P4_2/mnm", "property": "the elastic constants, and the bulk, shear and Young's moduli", "method": {"name": "small strains, starting from the crystal as relaxed in RPBE", "program": "our DFT code", "run_in": "RPBE", "as_run": ["Our DFT code strained the relaxed crystal, in RPBE."], "in_general": "The cell is strained slightly along each independent direction, its atoms are relaxed, and the elastic constants are read from the stresses, in the ground state's own method and magnetic order. The moduli are Hill's means for a dense polycrystal at 0 K. They say how a perfect crystal gives at first, and nothing of when it yields or breaks. Our DFT code, VASP or ABINIT gives the forces and stresses, and our own scripts fit the constants to them. Outside our DFT code they also relax the atoms, and they correct VASP's stress for its cutoff."}, "notes": ["Our DFT code strained the relaxed crystal, in RPBE."], "values": {"bulk_modulus_in_GPa": 81, "shear_modulus_in_GPa": 29, "Young's_modulus_in_GPa": 79}, "structure": {"cell": {"a": 4.816, "c": 3.405}, "sites": [["Fe", "2a", 0, 0, 0], ["F", "4f", 0.2965, 0.2965, 0]], "relaxed_in": "RPBE", "starting_structure": "a measured one from the Crystallography Open Database"}, "notes_on_the_results": {"notes": ["Elastic constants in GPa (atoms relaxed under strains of about 1%, x along a and y in the plane of a and b): C₁₁ = 102, C₁₂ = 70.6, C₁₃ = 65.4, C₃₃ = 123, C₄₄ = 29.4, C₆₆ = 60.7.", "A polycrystal, by Hill's mean: bulk modulus 80.8 GPa, shear modulus 29.5 GPa, Young's modulus 78.9 GPa, Poisson's ratio 0.34."]}, "run_times": {"this_calculation": ["Our DFT code, RPBE relaxation in a fixed cell for the elastic constants, 5 runs (6 atoms, 648 k-points, spin-polarised): from 9 s (4 steps) to 27 s (3 steps) on 16 vCPUs (AMD EPYC), summing to 74 s."]}}